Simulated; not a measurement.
{"formula": "HgCd2O3", "space_group": "R-3m", "property": "point defect", "of": {"defect": "interstitial Cd"}, "method": {"name": "HSE06 supercell at one k-point, with the atoms held where r²SCAN left them after a search in PBEsol, and corrected for its size", "program": "VASP 6.6.1, with our DFT code for the band gap and the permittivities, and pydefect 0.10.1 for the correction", "known_error": "This sort of defect wasn't checked systematically, but donors' levels deeper than 0.1 eV were 0.3 eV from measured ones on average, and anion vacancies' 0.5 eV."}, "notes": ["Charges from +2 to 0 were calculated, in a supercell of 54 atoms whose images lie 10.3 Å apart. There, at one mean-value k-point, away from Γ, VASP relaxed six defect structures with PBEsol, and then, with r²SCAN, the best at each charge that the defect held. A relaxation stops, often at its first step in the second functional, once it is predicted to gain under 4 meV more in the first or 8 meV in the second, and that gain is counted. One that runs out of steps may have up to 50 meV left. The size correction (after Kumagai and Oba) uses a static permittivity of 11.8 to 12.6 by axis.", "Only its likeliest places were calculated, so a lower one may have been missed. Only the nearest neighbours are listed, so longer bonds may be left out.", "A shallow level's depth isn't the hybrid's own, since the model takes its mass and permittivity from the study in r²SCAN.", "The remaining notes are on the crystal's structure and ground state.", "The gap of an oxide of Zn, Cd, In or tetravalent Sn in r²SCAN is often half the real one."], "caution": "Some of these results are doubtful; see the notes after them.", "values": {"host_band_gap_eV": 1.31, "stable_charges": [2, 1, 0], "further_charges_may_be_stable": true, "transition_levels": [{"charges": "+2/+1", "above_valence_band_eV": 1.24, "below_conduction_band_eV": 0.07, "kind": "shallow donor"}, {"charges": "+1/0", "above_valence_band_eV": 1.3, "below_conduction_band_eV": 0.02, "kind": "shallow donor"}]}, "structure": {"cell": {"a": 3.42, "c": 26.827}, "sites": [["Hg", "3a", 0, 0, 0], ["Cd", "6c", 0, 0, 0.2161], ["O", "3b", 0, 0, 0.5], ["O", "6c", 0, 0, 0.0736]], "relaxed_in": "r²SCAN", "starting_structure": "a calculated one from the Alexandria database"}, "ground_state": {"method": "r²SCAN", "program": "our DFT code", "energy_above_hull_meV_per_atom": 7, "magnetic_order": "none"}, "notes_on_the_results": {"notes": ["VASP then ran HSE06 on two of the defect's structures and on the perfect cell, with the atoms held. Those are the states that were stable in r²SCAN or might become so, and the hybrid hasn't tested any other charge. The valence-band top is the perfect cell's highest level, moved by r²SCAN's step from its k-point to the true top, and the gap of 1.3 eV is HSE06's by our DFT code. These values leave out spin–orbit coupling, which widens the ground state's gap by 0.03 eV.", "As the Fermi level rises through the gap, the defect's charge goes from +2 to +1, then 0. (+2/+1) is shallow: no deeper state of its electron was found, and a hydrogen-like model with a calculated band mass of 0.2 free-electron masses binds it by roughly 0.074 eV. (+1/0) is shallow: no deeper state of its electron was found, and a hydrogen-like model with a calculated band mass of 0.2 free-electron masses binds it by roughly 0.019 eV. No negative state was found to be stable in the gap.", "Counting from the valence-band top, the study from r²SCAN's energies, in the same gap, has (+2/+1) shallow, about 0.074 eV from the conduction-band bottom by a hydrogen-like model; (+1/0) shallow, about 0.019 eV from the conduction-band bottom by a hydrogen-like model.", "At a charge of +2, it has 4 O at 2.14 to 2.43 Å.", "No run was made at a negative charge, since the search stops where PBEsol shows no level of the defect's own for more electrons, so such a state isn't ruled out."]}, "run_times": {"this_property": ["Our DFT code, r²SCAN single point (6 atoms, 98 k-points): 15 s on 4 vCPUs (Intel Xeon).", "Our DFT code, HSE06 single point with band energies, 2 runs (6 atoms, 169 k-points): 24 s (bands at 1 k-point) and 40 s (bands at 3 k-points) on 16 vCPUs (AMD EPYC).", "Our DFT code, r²SCAN single point with band energies (6 atoms, 432 k-points, bands at 4 k-points): 6 s on 4 vCPUs (AMD EPYC).", "Our DFT code, r²SCAN DFPT Γ-point phonons, permittivity and Born charges with their ground state (6 atoms, 512 k-points, 1,352-point k-mesh for the density and further k-points of its own for the field's response): 15 min on 4 vCPUs (Intel Xeon Platinum 8488C).", "pydefect, finite-size charge corrections, 7 runs: 2 s each on 4 vCPUs, summing to 14 s.", "Its runs, timed or not, include those on the perfect crystal, and the semilocal search for the defect's structures."]}}